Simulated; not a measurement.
{"formula": "Ba3EuRu2O9", "space_group": "P6_3/mmc", "property": "Mössbauer parameters", "of": {"nucleus": "151Eu"}, "method": {"name": "r²SCAN", "program": "dft", "known_error": "In our tests its isomer shifts missed 26 measured ones by 1.3 mm/s on average, of a range of 14."}, "notes": ["The parameters are for atoms at rest. Velocities are for the γ ray of 21.54 keV. The coupling is eQVzz, for the ground level's tabulated quadrupole moment Q of +903 mb (Stone, IAEA, INDC(NDS)-0833, 2021).", "The isomer shift is against EuF₃, from the density at the nucleus by a straight line that is fitted to the measured shifts of 26 sites. It spreads the shifts of Eu(II) about half as widely again as they are measured. For Eu(III) it has held only in oxides and a fluoride. Beside Cl and Br, r²SCAN left that ion partly divalent, and its shift 4 mm/s too low. We haven't compared this nucleus's calculated couplings with measured ones.", "Spin–orbit coupling is left out, which can move the gradients at and beside Eu. In our tests it moved some heavy elements' by next to nothing, and Bi's in Bi₂Se₃ by over half.", "The gradients are those of the magnetic state, whose order, uneven filling of the orbitals or slight distortion can give a site a gradient or an asymmetry that the structure's symmetry forbids.", "In a metal, Eu that is really trivalent or of intermediate valence can come out too nearly divalent, with a shift that is several mm/s too low.", "The remaining notes are on the crystal's structure and ground state.", "r²SCAN puts Eu's filled 4f levels too high, which narrows the gap of a compound of divalent Eu or closes it, and its volume can be 5% too small. It also binds trivalent Eu too weakly, by about 0.6 eV for each Eu atom beyond its usual error, in our test against measurement.", "Without a U, r²SCAN can turn an insulating oxide or halide with moments into a metal.", "r²SCAN can give a metal moments that are too large, or that the real one lacks, and can choose the wrong order."], "caution": "The crystal's structure or ground state is in some doubt; see the notes after the results.", "values": {"sites": {"Eu": {"isomer_shift_mm_per_s": -0.7, "quadrupole_coupling_mm_per_s": null}}}, "structure": {"cell": {"a": 5.938, "c": 14.748}, "sites": [["Ba", "2b", 0, 0, 0.25], ["Ba", "4f", "1/3", "2/3", 0.1025], ["Eu", "2a", 0, 0, 0], ["Ru", "4f", "1/3", "2/3", 0.6619], ["O", "6h", 0.5125, 0.025, 0.25], ["O", "12k", 0.1774, 0.3548, 0.5918]], "relaxed_in": "r²SCAN", "starting_structure": "a calculated one from the Materials Project"}, "ground_state": {"method": "r²SCAN", "program": "dft", "energy_above_hull_meV_per_atom": 0, "magnetic_order": "ferrimagnetic", "kind_of_order_is_decided_in_this_method": false}, "notes_on_the_results": {"notes": ["At Eu the calculation gives a quadrupole coupling eQVzz of −4.32 to −3.57 mm/s, from Vzz = −3.44 to −2.84 along c and η = 0, with Vzz in 10²¹ V/m².", "No quadrupole coupling is given as a value, since the f shell isn't half full, and this calculation can't be relied on for which of its orbitals are filled.", "No hyperfine field is given, since in our tests at Eu and Gd its contact part was 3 to 8 times the whole measured field.", "The remaining notes are on the crystal's structure and ground state.", "Its Eu has a moment of about 6 μB, which marks it as trivalent, or nearly so. The real trivalent ion has no moment in its ground state, since its orbital moment, which is left out here, cancels its spin. r²SCAN also puts its one empty majority-spin 4f level at or just above the Fermi level, which closes any real gap or makes it far too narrow.", "The magnetic order is undecided, since the lowest states are too close to rank with confidence.", "The Ru ions lie on a symmetry axis and, by a rough count from the net moment, may have their d level partly filled, and no run started from a Jahn–Teller distortion that alternates from ion to ion. So r²SCAN could have missed a gap that needs such a distortion, or an order of the orbitals or charges.", "In its magnetic order, a distortion shifts atoms by up to 0.06 Å, which is averaged out in the structure that is given.", "The ground state leaves out spin–orbit coupling, which is strong on Ru, and can change or remove the moments, and with them the order and any gap."]}, "run_times": {"this_property": ["r²SCAN single point with electric field gradients, 2 runs (30 atoms, spin-polarised): 2.7 min (144 k-points) and 3.8 min (243 k-points) on 16 vCPUs (AMD EPYC)."]}}